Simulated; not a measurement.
{"formula": "SrMnRhO6", "space_group": "P312", "property": "Bader charges", "method": {"name": "r²SCAN, with Bader's analysis of the density", "program": "our DFT code", "known_error": "In our tests on over 100 crystals, our DFT code's and VASP's mean charges of an element differed by 0.01 e in the median, and by about 0.3 e at most, in perchlorates, where our DFT code's match a calculation with all the electrons."}, "notes": ["A Bader charge is not an oxidation state: in a salt it's usually smaller, and in an alloy it also counts how the atoms share the space.", "Our own script averages the atoms' charges, and gives any maximum of the density on a bond between two like atoms of a non-metal or metalloid to those atoms.", "The remaining notes are on the crystal's structure and ground state.", "r²SCAN can choose the wrong magnetic order, or give one to a crystal that really has none."], "caution": "The crystal's structure or ground state is in some doubt; see the notes after the results.", "values": {"mean_charges_e": {"Sr": 1.71, "Mn": 2.01, "Rh": 1.96, "O": -0.95}, "mean_basin_volumes_Å3": {"Sr": 17.5, "Mn": 6.5, "Rh": 9.9, "O": 14.0}}, "structure": {"cell": {"a": 5.054, "c": 5.34}, "sites": [["Sr", "1a", 0, 0, 0], ["Mn", "1d", "1/3", "2/3", 0.5], ["Rh", "1f", "2/3", "1/3", 0.5], ["O", "6l", 0.0074, 0.3835, 0.6963]], "relaxed_in": "r²SCAN", "starting_structure": "a calculated one from the Alexandria database"}, "ground_state": {"method": "r²SCAN", "program": "our DFT code", "energy_above_hull_meV_per_atom": 80, "magnetic_order": "ferrimagnetic"}, "notes_on_the_results": {"notes": ["The remaining notes are on the crystal's structure and ground state.", "Without a U, the gap in r²SCAN of a compound with moments on an open d shell can be several times too narrow.", "The ground state leaves out spin–orbit coupling, which is strong on Rh, and can change or remove the moments, and with them the order and any gap."]}, "run_times": {"this_property": ["Our DFT code, r²SCAN single point with Bader charges (9 atoms, 10×10×10 k-mesh, spin-polarised): 37 s on 16 vCPUs (AMD EPYC)."]}}